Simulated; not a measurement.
{"formula": "PtBr", "space_group": "R-3m", "property": "effective masses", "method": {"name": "r²SCAN+rVV10 without spin–orbit coupling or phonons, as the bare bands' conductivity masses, averaged over each edge's carriers at 300 K", "program": "The DFT code and BoltzTraP2 26.3.1", "known_error": "In our tests against HSE06 with spin–orbit coupling, r²SCAN's mean masses were 8% off for the electrons of 12 semiconductors and 13% off for the holes of nine, which were mostly too light."}, "notes": ["A carrier's mass is the harmonic mean over directions.", "The distance to the next band is the least at one k-point, among the states within 0.1 eV of the edge.", "Spin–orbit coupling on its heavy atoms can change the masses markedly.", "Coordinates of k are in the reciprocal axes of the conventional cell."], "caution": "The crystal's structure or ground state is in some doubt; see the notes after the results.", "structure": {"cell": {"a": 3.694, "c": 22.352}, "sites": [["Pt", "6c", 0, 0, 0.1342], ["Br", "6c", 0, 0, 0.4025]], "relaxed_in": "r²SCAN+rVV10", "starting_structure": "a calculated one from the Alexandria database"}, "values": {"electron_mass_mₑ": 0.65, "electron_masses_by_direction_mₑ": {"in the ab plane": 0.61, "along c": 0.74}, "electron_density_of_states_mass_mₑ": 2.1, "effective_density_of_conduction_states_at_300_K_per_cm3": 7.7e+19, "conduction_bottom_at": "near k = (0.21, 0.21, 1.5)", "distance_to_the_next_conduction_band_eV": 1.42, "hole_mass_mₑ": 0.38, "hole_masses_by_direction_mₑ": {"in the ab plane": 0.45, "along c": 0.29}, "hole_density_of_states_mass_mₑ": 0.35, "effective_density_of_valence_states_at_300_K_per_cm3": 5.3e+18, "valence_top_at": "zone-boundary point k = (0, 0, 1.5)", "distance_to_the_next_valence_band_eV": 0.85}, "ground_state": {"method": "r²SCAN+rVV10", "program": "dft", "energy_above_hull_meV_per_atom": 0, "magnetic_order": "none"}, "notes_on_the_results": {"notes": ["The remaining notes are on the crystal's structure and ground state.", "In our tests on compounds of Rh, Ir, Pd, Pt or Au with oxygen or a halogen, so narrow a gap in r²SCAN+rVV10 was typically 45 to 65% narrower than HSE06's, which may itself be too wide."]}, "run_times": {"this_property": ["r²SCAN+rVV10 single point with band energies, 7 runs (4 atoms, 338 k-points): from 5 s (bands at 1 k-point) to 14 s (bands at 320 k-points) on 4 vCPUs (AMD EPYC), summing to 67 s.", "BoltzTraP2, band interpolation and Boltzmann transport (4 atoms, 3 bands, 660 irreducible k-points): 39 s on 4 vCPUs (Intel Xeon).", "Together these used 7.1 vCPU-minutes."]}}